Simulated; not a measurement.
{"material": "amorphous SiO₂/largely crystalline HfO₂ with an oxide layer of 75% Mg and 25% Sc", "family": "dipole layers between amorphous silica and largely crystalline hafnia", "design": {"dopant": "Mg", "codopant": "Sc", "share": 25}, "added_cations_1e14_per_cm2": {"Mg": 5.44, "Sc": 1.81}, "method": "Learned potentials made this structure. NEP89 quenched the two films, and PET-MAD relaxed them, and then, with every mass set to 25 u, melted the middle of the stack at 5000 K, held it at 3200 K for 4.5 ps, cooled it to 1400 K in 9 ps and then to 100 K, and relaxed it. r²SCAN at 500 eV (PAW, Γ point, dipole correction) then relaxed it for up to 12 steps, towards 0.12 eV/Å. Atoms tagged 0 stayed where the potentials put them, and those tagged 2 moved as one body. The undoped stacks' and crystalline oxides' values were calculated beforehand in the DFT code, with the same PAW files. A threshold shift is the vacuum step of a blank, which is the same stack with a layer of HfO₂, less this stack's.", "check_against_measurements": "This method missed its check: for six elements, differences between mean shifts were 0.32 V off, where 0.25 was allowed and predicting no change gives 0.44. That supports a large change's direction, and not its size. The other quantities are unchecked. Measured with Sc alone, in other stacks: −0.05 V for a whole film of its oxide, with fixed charge taken out (Adachi et al., ECS Transactions 11(4), 157, 2007).", "limits": "There is no silicon channel, gate metal or fixed charge, and the layer was put at the interface by hand. The potentials have no explicit long-range electrostatics. PET-MAD's energies favour large dipoles more than r²SCAN's do, so it probably exaggerates differences between layers. The slab's free faces can set its gap. The melt's height is fixed by an assumed volume for each oxide, which the added thickness mostly repeats.", "note": "This is one small glass. Its step scatters from glass to glass by 0.6 to 1.2 V, depending on the layer, so only the mean of many is a prediction. A state's shares are as the DFT code divides it among the atoms, and another division would give other shares.", "zero_of_the_shifts": "The blank only adds HfO₂ to HfO₂, which should shift nothing, yet its vacuum step lies 0.26 ± 0.05 V from that of the stack with no layer, for an unknown cause. So the zero of these shifts is unsure by about that much, and those from the blank were mostly more negative than the measured ones.", "threshold_shift_of_all_cells_V": {"mean": -0.385, "standard_error": 0.079, "cells": 128, "mean_from_the_stack_with_no_layer": -0.121}, "r2SCAN": {"vacuum_step_hafnia_less_silica_eV": -0.676, "slab_gap_eV": 4.182, "highest_filled_state_shares": {"O": 0.95, "Si": 0.0, "Hf": 0.04, "Mg": 0.0, "Sc": 0.01}, "lowest_empty_state_shares": {"O": 0.4, "Si": 0.0, "Hf": 0.56, "Mg": 0.0, "Sc": 0.03}, "threshold_shift_V": 0.222, "largest_force_left_eV_per_angstrom": 0.094, "dopants": {"Mg": {"effective_coordination_number": 3.8, "oxygen_bond_angstrom": 1.979, "share_of_its_oxygens_on_Si": 0.71, "share_of_its_oxygens_on_Hf": 0.53}, "Sc": {"effective_coordination_number": 5.39, "oxygen_bond_angstrom": 2.114, "share_of_its_oxygens_on_Si": 0.25, "share_of_its_oxygens_on_Hf": 0.92}}, "Si_O_Si_bridges": 41, "oxygens_on_one_Si": 15, "O_O_bonds": 0}, "structure_from_the_learned_potentials": {"cell_angstrom": [10.5, 10.5, 28.0], "elements": "O O Si Si Si O O O Si O O Si O O Si O Si O Si Si O O O O O Si O Si O O O O Si O Si Si O O Si O O O O Si O O O O O O Si O O Si O O O O O O Si O Si O Si Si O O O Si Si O O O O O O O Hf O O Hf O Hf O Hf Hf O Hf O Hf Hf O O Hf O O O Hf O O O O O O Hf O O Hf O O Hf O O Hf O Hf O Hf O Hf Hf Hf O Hf O Hf O O O Hf O O O O O O O O O Hf O O Hf O Mg O Sc Mg O O Mg O Mg Mg Sc O Mg O O O", "tags": "11100011100110011011101000011110000000100010011110101111001111101011100022111121112122111221121122212221122111211111211112212211121212112211111211111111111111111", "positions_angstrom": [[2.566, 9.066, 11.822], [10.042, 1.282, 9.985], [1.028, 5.056, 10.891], [5.177, 0.056, 6.828], [10.236, 8.836, 7.214], [8.065, 0.122, 8.527], [9.611, 8.147, 15.721], [4.172, 0.31, 10.69], [6.769, 2.06, 12.123], [1.141, 4.42, 7.607], [4.697, 5.555, 5.647], [8.901, 1.282, 13.969], [9.427, 5.788, 13.888], [2.021, 5.082, 5.242], [1.091, 3.98, 6.041], [1.904, 5.693, 12.06], [4.085, 1.952, 13.864], [6.965, 6.523, 6.791], [9.315, 10.379, 9.564], [6.837, 6.223, 10.463], [1.131, 6.051, 9.581], [5.476, 10.496, 8.391], [7.825, 6.585, 9.212], [4.266, 1.364, 6.429], [8.49, 2.088, 6.798], [3.159, 6.142, 5.773], [2.283, 10.496, 5.457], [5.24, 1.011, 9.699], [5.902, 6.705, 13.482], [4.69, 1.98, 15.401], [5.997, 7.549, 10.919], [9.384, 10.019, 6.418], [2.674, 8.983, 5.971], [4.204, 9.258, 6.548], [2.622, 1.268, 6.441], [8.585, 3.684, 6.454], [8.774, 4.814, 7.635], [2.877, 6.382, 7.36], [4.81, 4.177, 9.32], [6.706, 0.15, 6.222], [2.934, 7.616, 5.089], [1.292, 8.655, 6.802], [9.892, 7.77, 12.25], [8.154, 0.487, 6.949], [1.854, 2.555, 5.862], [8.776, 9.72, 10.935], [3.262, 4.688, 9.285], [2.768, 2.915, 13.907], [5.784, 4.955, 10.408], [9.471, 7.399, 7.021], [4.835, 6.487, 14.689], [7.084, 4.106, 5.863], [9.882, 2.562, 13.431], [8.972, 9.146, 12.413], [5.085, 9.175, 12.711], [7.772, 6.091, 11.789], [10.009, 3.853, 5.608], [5.543, 4.683, 8.011], [2.12, 9.776, 17.676], [9.971, 5.137, 11.401], [9.265, 6.263, 12.354], [3.384, 6.47, 14.009], [3.803, 9.992, 12.059], [2.164, 1.002, 8.001], [6.139, 7.979, 12.488], [2.068, 5.464, 8.424], [1.057, 3.461, 10.605], [4.73, 2.553, 9.367], [6.527, 1.368, 10.66], [8.352, 6.4, 7.653], [6.032, 5.204, 6.537], [10.206, 9.215, 8.794], [9.342, 3.017, 21.266], [1.836, 9.878, 20.648], [9.608, 1.344, 19.132], [4.892, 4.989, 15.436], [7.786, 2.084, 15.081], [2.819, 7.822, 19.185], [3.279, 8.278, 21.096], [4.588, 6.463, 17.743], [10.212, 6.001, 17.161], [8.708, 8.494, 17.504], [9.921, 8.361, 22.911], [5.816, 3.388, 19.738], [1.867, 1.283, 22.572], [3.048, 1.241, 20.91], [6.126, 3.26, 16.137], [5.0, 5.344, 20.082], [0.994, 2.673, 15.287], [4.096, 3.06, 21.062], [8.654, 1.098, 21.062], [0.533, 10.209, 19.016], [7.579, 10.058, 16.648], [6.778, 4.434, 21.807], [5.863, 10.154, 19.952], [10.037, 3.107, 17.037], [9.733, 6.711, 21.025], [7.18, 7.424, 22.837], [5.904, 6.298, 21.886], [7.667, 6.701, 17.633], [9.847, 9.853, 20.771], [1.472, 3.233, 20.773], [1.948, 8.329, 22.726], [6.784, 1.64, 20.293], [3.57, 0.562, 13.272], [0.593, 6.604, 22.486], [1.69, 6.493, 20.787], [1.845, 1.415, 19.049], [6.081, 7.082, 18.912], [2.319, 4.786, 18.929], [1.86, 4.708, 22.795], [3.186, 1.005, 17.251], [1.352, 8.155, 14.531], [7.598, 8.866, 19.242], [8.69, 1.295, 17.017], [2.206, 3.055, 16.997], [8.687, 4.921, 21.027], [5.276, 8.898, 18.318], [0.913, 3.237, 18.707], [9.918, 1.13, 15.326], [1.074, 6.579, 18.749], [2.99, 4.854, 21.087], [0.479, 3.066, 22.467], [7.655, 0.926, 12.916], [8.35, 8.221, 21.432], [9.863, 1.101, 22.754], [3.606, 8.301, 17.267], [10.14, 4.776, 19.285], [7.673, 4.546, 15.827], [7.346, 10.014, 21.43], [8.64, 4.813, 17.589], [9.883, 4.892, 22.807], [10.401, 8.214, 18.735], [5.364, 8.069, 20.649], [7.404, 6.586, 20.459], [2.089, 6.742, 16.888], [3.909, 6.444, 22.148], [4.275, 10.202, 21.334], [1.159, 4.695, 14.957], [4.964, 3.636, 17.822], [0.412, 6.581, 15.348], [7.565, 4.361, 19.244], [4.432, 1.019, 19.062], [0.655, 9.951, 22.36], [5.358, 2.448, 12.912], [5.921, 9.545, 15.771], [9.658, 10.194, 13.493], [0.447, 9.765, 15.323], [2.599, 4.783, 13.6], [7.557, 8.611, 12.987], [1.863, 0.898, 15.616], [8.411, 4.033, 14.003], [7.766, 3.329, 12.11], [9.697, 2.898, 11.383], [1.283, 1.959, 9.347], [3.518, 4.933, 17.184], [7.168, 2.425, 17.624], [2.198, 7.553, 12.831], [5.007, 7.8, 15.63], [10.033, 10.191, 17.265], [4.215, 10.101, 16.368]]}, "structure_after_r2SCAN": {"cell_angstrom": [10.5, 10.5, 28.0], "elements": "O O Si Si Si O O O Si O O Si O O Si O Si O Si Si O O O O O Si O Si O O O O Si O Si Si O O Si O O O O Si O O O O O O Si O O Si O O O O O O Si O Si O Si Si O O O Si Si O O O O O O O Hf O O Hf O Hf O Hf Hf O Hf O Hf Hf O O Hf O O O Hf O O O O O O Hf O O Hf O O Hf O O Hf O Hf O Hf O Hf Hf Hf O Hf O Hf O O O Hf O O O O O O O O O Hf O O Hf O Mg O Sc Mg O O Mg O Mg Mg Sc O Mg O O O", "tags": "11100011100110011011101000011110000000100010011110101111001111101011100022111121112122111221121122212221122111211111211112212211121212112211111211111111111111111", "positions_angstrom": [[2.636, 8.706, 11.661], [10.007, 1.128, 10.098], [0.969, 4.885, 10.837], [5.177, 0.056, 6.828], [10.236, 8.836, 7.214], [8.065, 0.122, 8.527], [9.556, 7.755, 15.623], [4.139, 0.159, 10.658], [6.718, 1.862, 12.111], [1.141, 4.42, 7.607], [4.697, 5.555, 5.647], [8.824, 0.961, 13.919], [9.389, 5.503, 13.795], [2.021, 5.082, 5.242], [1.091, 3.98, 6.041], [1.797, 5.47, 12.062], [3.991, 1.619, 13.803], [6.965, 6.523, 6.791], [9.25, 10.278, 9.596], [6.807, 6.094, 10.417], [1.101, 5.966, 9.599], [5.476, 10.496, 8.391], [7.811, 6.538, 9.206], [4.266, 1.364, 6.429], [8.49, 2.088, 6.798], [3.159, 6.142, 5.773], [2.283, 10.496, 5.457], [5.174, 0.949, 9.698], [5.821, 6.431, 13.383], [4.563, 1.569, 15.345], [5.952, 7.4, 10.878], [9.384, 10.019, 6.418], [2.674, 8.983, 5.971], [4.204, 9.258, 6.548], [2.622, 1.268, 6.441], [8.585, 3.684, 6.454], [8.774, 4.814, 7.635], [2.877, 6.382, 7.36], [4.783, 4.11, 9.287], [6.706, 0.15, 6.222], [2.934, 7.616, 5.089], [1.292, 8.655, 6.802], [9.825, 7.53, 12.157], [8.154, 0.487, 6.949], [1.854, 2.555, 5.862], [8.661, 9.486, 10.867], [3.257, 4.671, 9.268], [2.688, 2.592, 13.845], [5.772, 4.814, 10.395], [9.471, 7.399, 7.021], [4.808, 6.096, 14.616], [7.084, 4.106, 5.863], [9.804, 2.282, 13.436], [8.897, 8.887, 12.333], [5.063, 8.975, 12.697], [7.718, 5.896, 11.74], [10.009, 3.853, 5.608], [5.543, 4.683, 8.011], [2.013, 9.341, 17.544], [9.891, 4.911, 11.292], [9.214, 6.026, 12.282], [3.335, 6.106, 13.99], [3.781, 9.728, 11.966], [2.164, 1.002, 8.001], [6.083, 7.751, 12.465], [2.068, 5.464, 8.424], [1.06, 3.293, 10.58], [4.657, 2.488, 9.354], [6.478, 1.282, 10.613], [8.352, 6.4, 7.653], [6.032, 5.204, 6.537], [10.206, 9.215, 8.794], [9.245, 2.552, 21.155], [1.739, 9.413, 20.537], [9.496, 0.888, 19.032], [4.888, 4.578, 15.305], [7.665, 1.628, 15.04], [2.717, 7.388, 19.075], [3.182, 7.813, 20.985], [4.458, 6.011, 17.64], [10.124, 5.603, 17.06], [8.632, 8.034, 17.408], [9.824, 7.897, 22.8], [5.721, 2.909, 19.608], [1.77, 0.818, 22.462], [2.951, 0.777, 20.799], [6.053, 2.818, 16.039], [4.914, 4.886, 19.965], [0.894, 2.301, 15.212], [3.999, 2.595, 20.951], [8.556, 0.634, 20.951], [0.441, 9.763, 18.909], [7.512, 9.607, 16.582], [6.68, 3.969, 21.696], [5.775, 9.688, 19.852], [9.939, 2.693, 16.966], [9.636, 6.247, 20.914], [7.082, 6.96, 22.726], [5.807, 5.833, 21.775], [7.565, 6.261, 17.528], [9.75, 9.388, 20.66], [1.374, 2.769, 20.662], [1.851, 7.865, 22.615], [6.683, 1.173, 20.195], [3.429, 0.271, 13.164], [0.496, 6.139, 22.375], [1.593, 6.028, 20.676], [1.739, 0.967, 18.935], [5.965, 6.614, 18.801], [2.224, 4.352, 18.81], [1.762, 4.244, 22.684], [3.095, 0.578, 17.136], [1.317, 7.825, 14.462], [7.51, 8.414, 19.136], [8.588, 0.86, 16.958], [2.114, 2.635, 16.911], [8.59, 4.456, 20.916], [5.186, 8.448, 18.201], [0.827, 2.801, 18.612], [9.831, 0.765, 15.271], [0.988, 6.14, 18.654], [2.893, 4.389, 20.976], [0.382, 2.601, 22.356], [7.631, 0.691, 12.792], [8.252, 7.756, 21.322], [9.766, 0.636, 22.643], [3.501, 7.868, 17.162], [10.048, 4.34, 19.189], [7.625, 4.104, 15.76], [7.249, 9.55, 21.319], [8.573, 4.409, 17.51], [9.786, 4.427, 22.696], [10.318, 7.774, 18.633], [5.266, 7.604, 20.538], [7.304, 6.127, 20.343], [1.997, 6.328, 16.784], [3.812, 5.98, 22.037], [4.178, 9.737, 21.223], [1.072, 4.322, 14.891], [4.857, 3.208, 17.701], [0.383, 6.232, 15.275], [7.473, 3.889, 19.124], [4.331, 0.57, 18.957], [0.558, 9.486, 22.249], [5.293, 2.153, 12.912], [5.839, 9.123, 15.774], [9.6, 9.916, 13.403], [0.374, 9.41, 15.262], [2.5, 4.452, 13.528], [7.507, 8.357, 12.969], [1.775, 0.521, 15.502], [8.376, 3.78, 13.957], [7.696, 3.142, 12.144], [9.646, 2.72, 11.389], [1.273, 1.742, 9.444], [3.414, 4.484, 17.051], [7.012, 1.934, 17.547], [2.237, 7.282, 12.803], [4.993, 7.373, 15.594], [9.945, 9.769, 17.167], [4.101, 9.666, 16.252]]}, "run_times": ["melt and quench of 2 cells with the learned potential PET-MAD, 64 runs (161 atoms): 1,972 to 5,791 s each on 4 vCPUs (AMD EPYC, Intel Xeon).", "r²SCAN relaxation, 128 runs (161 atoms): 85 to 767 s each on 16 vCPUs (AMD EPYC, Intel Xeon).", "HSE06 single point, 4 runs (161 atoms): 411 to 1,130 s each on 16 vCPUs (AMD EPYC, Intel Xeon)."]}